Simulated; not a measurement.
{"formula": "Ti3Ni2Ga3", "space_group": "P-62m", "property": "plasma frequency and Fermi velocity", "method": {"name": "r²SCAN", "program": "The DFT code and BoltzTraP2 26.3.1", "known_error": "In our tests on 28 metals, its plasma frequencies missed the measured ones by 13% in the median and were mostly too high, most of all in the magnets Fe and FeSn, at 1.7 and 2.6 times the measured."}, "notes": ["BoltzTraP2 interpolated the bands from 154 irreducible k-points. The sums over the Fermi surface are at 300 K, without spin–orbit coupling. The plasma frequency is Drude's, unscreened. All electrons are taken to have one mean free path λ, which isn't calculated. Correlations that make electrons heavier are left out."], "structure": {"cell": {"a": 6.602, "c": 3.052}, "sites": [["Ti", "3f", 0.413, 0, 0], ["Ni", "2d", "1/3", "2/3", 0.5], ["Ga", "3g", 0.7631, 0, 0.5]], "relaxed_in": "r²SCAN", "starting_structure": "a calculated one from the Alexandria database"}, "values": {"plasma_frequency_eV": 2.95, "rms_fermi_velocity_1e5_m_per_s": 2.8, "resistivity_times_mean_free_path_1e-16_ohm_m2": 16.9, "lowest_plasma_frequency_eV": 2.17, "highest_plasma_frequency_eV": 4.08, "resistivity_times_mean_free_path_along_best_axis_1e-16_ohm_m2": 9.95, "resistivity_times_mean_free_path_along_worst_axis_1e-16_ohm_m2": 26.1}, "ground_state": {"method": "r²SCAN", "program": "dft", "energy_above_hull_meV_per_atom": 53, "magnetic_order": "none"}, "notes_on_the_results": {"notes": ["The plasma frequency is 2.17 eV in the ab plane and 4.08 along c, with a root mean square of 2.95. On their own k-mesh, these sums have 0.61 states per eV and atom at the Fermi level.", "The resistivity times λ is 26.1 × 10⁻¹⁶ Ω m² in the ab plane and 9.95 along c, with a harmonic mean of 16.9."]}, "run_times": {"this_property": ["r²SCAN single point with band energies, 2 runs (8 atoms, 468 k-points): 22 s (bands at 64 k-points) and 28 s (bands at 154 k-points) on 4 vCPUs (AMD EPYC).", "r²SCAN single point with band energies (8 atoms, 468 k-points, bands at 320 k-points): 13 s on 16 vCPUs (AMD EPYC).", "BoltzTraP2, band interpolation and Boltzmann transport, 2 runs (8 atoms, 7 bands): 5 s (64 irreducible k-points) and 5 s (154 irreducible k-points) on 4 vCPUs (AMD EPYC).", "Together these used 7.5 vCPU-minutes."]}}